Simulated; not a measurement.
{"formula": "NbRh5Pt6", "space_group": "Immm", "property": "Bader charges", "method": {"name": "r²SCAN, with Bader's analysis of the density", "program": "our DFT code", "known_error": "In our tests on over 100 crystals, our DFT code's and VASP's mean charges of an element differed by 0.01 e in the median, and by about 0.3 e at most, in perchlorates, where our DFT code's match a calculation with all the electrons."}, "notes": ["Sites are numbered by element in the order of the structure's list, and are given only where an element's atoms differ by 0.05 e or more.", "A Bader charge is not an oxidation state: in a salt it's usually smaller, and in an alloy it also counts how the atoms share the space.", "Our own script averages the atoms' charges, and gives any maximum of the density on a bond between two like atoms of a non-metal or metalloid to those atoms.", "Electrons between the atoms, as in an electride, count as an atom's unless the density has a maximum there.", "The values leave out spin–orbit coupling."], "values": {"mean_charges_e": {"Nb": 1.68, "Rh": 0.08, "Pt": -0.35}, "charges_of_unlike_sites_e": {"Rh1": 0.17, "Rh2": 0.15, "Rh3": -0.04, "Pt1": -0.39, "Pt2": -0.32}, "mean_basin_volumes_Å3": {"Nb": 11.2, "Rh": 13.9, "Pt": 16.1}}, "structure": {"cell": {"a": 3.88, "b": 7.848, "c": 11.639}, "sites": [["Nb", "2a", 0, 0, 0], ["Rh", "2d", 0.5, 0, 0.5], ["Rh", "4i", 0, 0, 0.3391], ["Rh", "4j", 0.5, 0, 0.1621], ["Pt", "4h", 0, 0.2531, 0.5], ["Pt", "8l", 0, 0.2487, 0.1677]], "relaxed_in": "r²SCAN", "starting_structure": "a calculated one from the Alexandria database"}, "ground_state": {"method": "r²SCAN", "program": "our DFT code", "energy_above_hull_meV_per_atom": 50, "magnetic_order": "none"}, "run_times": {"this_property": ["Our DFT code, r²SCAN single point with Bader charges (12 atoms, 540 k-points): 23 s on 16 vCPUs (Intel Xeon)."]}}